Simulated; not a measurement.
{"formula": "TiNb3O6", "space_group": "R-3", "property": "Seebeck coefficient against doping and temperature", "of": {"carriers": "electrons"}, "method": {"name": "Boltzmann equation at a constant relaxation time, on r²SCAN+U's bands with spin–orbit coupling", "program": "The DFT code and BoltzTraP2 26.3.1", "known_error": "In our tests on 18 doped crystals with gaps under 1 eV in r²SCAN, it missed 76 measured coefficients by 24 μV/K in the median, and nine in ten by under 100."}, "notes": ["BoltzTraP2 interpolated the bands from 121 k-points that symmetry leaves distinct, and misses further points near the edges by about 1 meV.", "Each mass is that of one parabolic band with as many electrons and the same conductivity or Seebeck coefficient. Those are of the electrons alone, and count the undoped crystal's own among them.", "The values without an axis are for grains of all orientations side by side.", "While one sign of carrier conducts, the coefficient depends on how the relaxation time changes with energy, and not on its length. The second set of values has scattering in proportion to the density of states, which in doped crystals missed measurements by more, nearly always falling short, and sometimes had the wrong sign.", "The highest power factor is sought among the dopings of 10¹⁷ to 10²¹ per cm³ that give the coefficient the carriers' own sign, and leave the Fermi level within 0.5 eV of the gap.", "Doping only moves the Fermi level in the static crystal's bands, which is crude at 10²¹ per cm³. Phonon drag and polarons are left out, and whether the crystal can be so doped or so heated isn't calculated.", "The remaining notes are on the crystal's structure and ground state.", "In our tests on oxides, the gap in r²SCAN with a U missed measured ones by 0.5 eV on average, and was about as often too wide as too narrow."], "caution": "Some of these results are doubtful; see the notes after them.", "structure": {"cell": {"a": 7.933, "c": 14.421}, "sites": [["Ti", "6c", 0, 0, 0.2266], ["Nb", "18f", 0.0215, 0.2169, 0.4223], ["O", "18f", 0.0271, 0.2063, 0.6732], ["O", "18f", 0.0768, 0.2377, 0.1666]], "relaxed_in": "r²SCAN+U (U = 1.4 eV on Ti)", "starting_structure": "a calculated one from the Materials Project"}, "values": {"net_doping_per_cm3": [1e+18, 1e+19, 1e+20, 1e+21], "seebeck_coefficient_microvolt_per_K": {"300 K": [-715, -517, -320, -131], "600 K": [-368, -558, -367, -166], "900 K": [79, -101, -361, -178]}, "seebeck_coefficient_with_scattering_by_density_of_states_microvolt_per_K": {"300 K": [-672, -474, -281, -123], "600 K": [-199, -556, -373, -184], "900 K": [148, -27, -372, -203]}, "seebeck_coefficient_by_axis_microvolt_per_K": {"a": {"300 K": [-707, -509, -312, -126], "600 K": [-275, -553, -365, -165], "900 K": [159, -19, -355, -180]}, "c": {"300 K": [-734, -535, -338, -141], "600 K": [-628, -567, -371, -166], "900 K": [-280, -379, -374, -175]}}, "conductivity_over_relaxation_time_1e18_per_ohm_m_s": {"300 K": [0.0078, 0.077, 0.76, 6.4], "600 K": [0.0093, 0.057, 0.56, 5.0], "900 K": [0.12, 0.13, 0.46, 4.1]}, "conductivity_over_relaxation_time_by_axis_1e18_per_ohm_m_s": {"a": {"300 K": [0.0083, 0.082, 0.8, 6.5], "600 K": [0.01, 0.058, 0.57, 5.1], "900 K": [0.15, 0.15, 0.47, 4.2]}, "c": {"300 K": [0.0068, 0.068, 0.67, 6.2], "600 K": [0.0073, 0.054, 0.53, 4.9], "900 K": [0.068, 0.086, 0.43, 3.9]}}, "undoped_seebeck_coefficient_microvolt_per_K": {"600 K": 131, "900 K": 99}, "undoped_seebeck_coefficient_with_scattering_by_density_of_states_microvolt_per_K": {"600 K": 305, "900 K": 165}, "undoped_seebeck_coefficient_by_axis_microvolt_per_K": {"a": {"600 K": 242, "900 K": 177}, "c": {"600 K": -378, "900 K": -265}}, "undoped_conductivity_over_relaxation_time_1e18_per_ohm_m_s": {"600 K": 0.0081, "900 K": 0.13}, "undoped_conductivity_over_relaxation_time_by_axis_1e18_per_ohm_m_s": {"a": {"600 K": 0.0099, "900 K": 0.16}, "c": {"600 K": 0.0043, "900 K": 0.067}}, "undoped_carriers_of_each_sign_per_cm3": {"600 K": 5.8e+17, "900 K": 1.1e+19}, "fermi_level_above_the_conduction_band_bottom_eV": {"300 K": [-0.16, -0.1, -0.04, 0.04], "600 K": [-0.36, -0.25, -0.13, 0.0], "900 K": [-0.4, -0.37, -0.23, -0.04]}, "conductivity_mass_in_electron_masses": {"300 K": [3.6, 3.6, 3.7, 4.4], "600 K": [5.0, 5.0, 5.1, 5.6], "900 K": [6.3, 6.3, 6.3, 6.9]}, "seebeck_mass_in_electron_masses": {"300 K": [5.6, 5.6, 5.5, 5.1], "600 K": [4.1, 4.1, 4.0, 3.5], "900 K": [3.1, 3.1, 3.0, 2.6]}, "highest_power_factor_over_relaxation_time_1e10_W_per_m_K2_s": {"300 K": 12, "600 K": 14, "900 K": 13}, "doping_at_that_power_factor_per_cm3": {"300 K": 5e+20, "600 K": 7e+20, "900 K": 8e+20}, "seebeck_coefficient_at_that_power_factor_microvolt_per_K": {"300 K": -180, "600 K": -193, "900 K": -199}, "gap_of_these_bands_eV": 0.76}, "ground_state": {"method": "r²SCAN+U", "program": "dft", "energy_above_hull_meV_per_atom": 0, "magnetic_order": "none"}, "notes_on_the_results": {"notes": ["The undoped crystal's own electrons and holes change the coefficient by 10 μV/K or more up to 10¹⁸ per cm³ at 600 K and up to 10²⁰ at 900 K, and the second set's often at heavier doping and lower temperature too. Those values, of which some even have their sign reversed, hang on the gap, and on giving electrons and holes the same relaxation time. HSE06 gives these bands a gap of 1.36 eV.", "The bands have a gap of 0.76 eV, against a gap of 0.76 eV without spin–orbit coupling.", "Within 0.3 eV of their bottom, the conduction bands have minima at the zone-boundary point k = (0, 0.5, 1) (3 valleys). Here k is in the reciprocal axes of the conventional cell. Valleys with a barrier of under 15 meV between them count as one.", "The undoped values hang on the gap, and the coefficient above all on the assumption that electrons and holes have the same relaxation time. At 300 K the gap is too wide for the sums to give them."]}, "run_times": {"this_property": ["r²SCAN+U+SOC single point with band energies, 2 runs (20 atoms, 80 k-points): 2.9 min (bands at 30 k-points) and 10 min (bands at 131 k-points) on 16 vCPUs (AMD EPYC).", "BoltzTraP2, band interpolation and Boltzmann transport (20 atoms, 13 bands, 121 irreducible k-points): 4 s on 4 vCPUs (Intel Xeon).", "BoltzTraP2, band interpolation and search for valleys (20 atoms, 13 bands, 121 irreducible k-points): 2 s on 4 vCPUs (Intel Xeon).", "Together these used 3.5 vCPU-hours."]}}